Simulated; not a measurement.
{"formula": "SrMnNpO5", "space_group": "P-1", "property": "magnetic ground state among collinear orders", "method": {"name": "r²SCAN+U (U = 1.7 eV on Mn)", "program": "dft", "known_error": "On oxides and halides with a U in our tests, it told rightly whether a magnet has a net moment or is an antiferromagnet in 158 of 184, missed measured ordered moments by 0.3 μB on average, and gave an order to 10 of 11 that really have none."}, "notes": ["The moments are spins alone, and a site's is that within a sphere whose radius is about 0.4 of its atom's shortest bond.", "A label such as Np1 counts that element's sites, in the structure's order.", "The values with spin–orbit coupling rest on a further run, with no atom moved and the spins started along c. All the others leave it out. A small change in an actinide's spin doesn't show that the coupling matters little.", "A partly filled 5f shell has several states in r²SCAN, and a calculation can end in one that is up to 0.1 eV per atom above the lowest, with another gap and another ranking of the magnetic orders. An order of the 5f electrons can distort a crystal far more here than it really does: in our tests it strained a cubic one by 3.5%.", "The moments on neptunium are the spins alone, without the orbital moment, which opposes the spin and is usually as large or larger. The real moments on neptunium, and their order, may be quite different, or they may vanish.", "r²SCAN puts the filled 5f levels of neptunium too high and the empty ones too low, so the real gap may be much wider than r²SCAN's, as it was by 1.5 to 2 eV in our tests of three dioxides.", "With spin–orbit coupling a gap in r²SCAN+U is usually too narrow, so it needn't be nearer the real one than the gap without."], "caution": "Some of these results are doubtful; see the notes after them.", "structure": {"cell": {"a": 5.705, "b": 6.222, "c": 7.901, "alpha": 106.35, "beta": 98.53, "gamma": 110.34}, "sites": [["Sr", "2i", 0.3493, 0.6788, 0.1925], ["Mn", "2i", 0.3344, 0.6951, 0.7417], ["Np", "1a", 0, 0, 0], ["Np", "1b", 0, 0, 0.5], ["O", "2i", 0.0718, 0.6944, 0.8906], ["O", "2i", 0.1346, 0.9748, 0.2513], ["O", "2i", 0.2715, 0.3454, 0.6192], ["O", "2i", 0.274, 0.8914, 0.5917], ["O", "2i", 0.3758, 0.2416, 0.0367]], "relaxed_in": "r²SCAN+U (U = 1.7 eV on Mn)", "starting_structure": "a calculated one from the Alexandria database"}, "values": {"magnetic_order": "ferromagnetic", "kind_of_order_is_decided_in_this_method": true, "net_moment_μB_per_formula_unit": 6.0, "magnetisation_T": 0.58, "site_moments_μB": {"Mn": 3.93, "Np1": 1.17, "Np2": 1.2, "O2": -0.04, "O3": -0.04, "O4": -0.05}, "with_spin_orbit": {"sizes_of_spin_moments_μB": {"Mn": 3.93, "Np": 1.09}, "net_spin_moment_μB_per_formula_unit": 5.93}, "without_it_on_the_same_k_points": {"sizes_of_spin_moments_μB": {"Mn": 3.93, "Np": 1.19}, "net_spin_moment_μB_per_formula_unit": 6.0}}, "ground_state": {"method": "r²SCAN+U", "program": "dft", "energy_above_hull_meV_per_atom": 57}, "notes_on_the_results": {"notes": ["By their coarse meshes of k-points, the list's energies can be several meV off.", "The runs in the list of orders had another structure, spin state or filling of the orbitals than the ground state, so their energies don't measure the coupling of its spins.", "The crystal's relaxation began in space group C2/c with 16 atoms in the primitive cell, and didn't keep that symmetry.", "The pairs that O bridges at over 140° are Mn–O–Np at 3.79 Å (141°) and 3.81 Å (145°).", "This is the lowest state found from 34 collinear starts. The list's distances and energies, per Mn or Np atom, are from rougher runs with fewer k-points, on one structure from earlier in the search, far from the final one. With the two compared states relaxed and with the full k-points, the best other state lies 7.2 meV per Mn or Np atom higher. The gap depends on the magnetic order: on the k-points of the final runs in r²SCAN+U, an order with opposed spins at +7.2 meV per Mn or Np atom has a gap about 0.4 eV wider than the given order's. The list leaves out further states, from +26 up.", "Parallel spins gain 51 meV per Mn or Np atom by a distortion that changes the crystal's symmetry, to which an opposed order led, and the comparison allows for that. Much of that gain may come from another filling of the f orbitals, and not from the atoms' moves."]}}